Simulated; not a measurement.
{"formula": "RhPt", "space_group": "R-3m", "property": "electric field gradients and quadrupole couplings", "method": {"name": "r²SCAN", "program": "dft", "known_error": "These runs use's own PAW data, which differ from the ground state's."}, "notes": ["The gradients are for atoms at rest. Vzz is the tensor's principal value of largest size.", "Spin–orbit coupling is left out, which can move the gradients at and beside Pt. In our tests it moved some heavy elements' by next to nothing, and Bi's in Bi₂Se₃ by over half.", "We haven't compared a gradient at Pt with measurement, so the known error doesn't cover it."], "caution": "Some of these results are doubtful; see the notes after them.", "values": {"sites": {"Rh": {"Vzz_1e21_V_per_m2": -1.97, "asymmetry": 0.0}, "Pt": {"Vzz_1e21_V_per_m2": 5.56, "asymmetry": 0.0, "Vzz_axis": "along c"}}}, "structure": {"cell": {"a": 2.743, "c": 13.37}, "sites": [["Rh", "3a", 0, 0, 0], ["Pt", "3b", 0, 0, 0.5]], "relaxed_in": "r²SCAN", "starting_structure": "a calculated one from the Materials Project"}, "ground_state": {"method": "r²SCAN", "program": "dft", "energy_above_hull_meV_per_atom": 26, "magnetic_order": "none"}, "notes_on_the_results": {"notes": ["By Löwdin's projections in the DFT code, Pt's d orbitals hold 8.87 electrons, and dxy + dx²−y² − (dxz + dyz)/2 − dz² is +0.05, with z along the axis of Vzz. These counts move charge from anions to cations, so they compare only between sites with like neighbours, and to about 0.03 electron. A positive imbalance makes Vzz more positive, but uneven p orbitals, which aren't counted, often outweigh it.", "The gradient at Pt is what is left of large parts that cancel.", "At Rh, a coarser mesh of k-points may change the gradient by up to a quarter, or by 0.04 × 10²¹ V/m² where it is small.", "The remaining notes are on the crystal's structure and ground state.", "The crystal lies 26 meV per atom above another structure of this formula, one from Alexandria in space group I4_1/amd."]}, "run_times": {"this_property": ["r²SCAN single point with electric field gradients (2 atoms, 37,044 k-points): 34 s on 4 vCPUs (Intel Xeon).", "r²SCAN single point with electric field gradients on a coarser k-mesh as a check (2 atoms, 13,500 k-points): 26 s on 4 vCPUs (Intel Xeon).", "r²SCAN single point (2 atoms, 6,912 k-points): 7 s on 4 vCPUs (AMD EPYC).", "Together these used 4.5 vCPU-minutes."]}}